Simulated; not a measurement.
{"formula": "Sr3GeO5", "space_group": "P4/ncc", "property": "electric field gradients and quadrupole couplings", "method": {"name": "r²SCAN", "program": "dft", "known_error": "In our tests on 74 crystals, 83 quadrupole couplings of various elements lay typically 10% from the measured ones, and within 25% four times in five, though small ones can be far off."}, "notes": ["The gradients are for atoms at rest. Vzz is the tensor's principal value of largest size. A coupling is the size of eQVzz/h, for the isotope's tabulated quadrupole moment Q (Stone, IAEA, INDC(NDS)-0833, 2021). A site's number counts its element's sites in the structure's order.", "The remaining notes are on the crystal's structure and ground state.", "The gap in r²SCAN is typically 20 to 30% too narrow, by our tests."], "structure": {"origin_choice": 2, "cell": {"a": 7.074, "c": 11.116}, "sites": [["Sr", "4c", 0.25, 0.25, 0.0114], ["Sr", "8f", 0.0558, 0.9442, 0.25], ["Ge", "4b", 0.75, 0.25, 0], ["O", "4c", 0.25, 0.25, 0.2921], ["O", "16g", 0.0755, 0.663, 0.4023]], "relaxed_in": "r²SCAN", "starting_structure": "a calculated one from the Alexandria database"}, "values": {"sites": {"Sr1": {"Vzz_1e21_V_per_m2": -4.0, "asymmetry": 0.0, "isotope": "87Sr", "quadrupole_coupling_size_MHz": 29.5, "highest_NQR_line_MHz": 4.92}, "Sr2": {"Vzz_1e21_V_per_m2": -7.34, "asymmetry": 0.15, "isotope": "87Sr", "quadrupole_coupling_size_MHz": 54.2, "highest_NQR_line_MHz": 9.01}, "Ge": {"Vzz_1e21_V_per_m2": -3.02, "asymmetry": 0.0, "isotope": "73Ge", "quadrupole_coupling_size_MHz": 14.3, "highest_NQR_line_MHz": 2.38}, "O1": {"Vzz_1e21_V_per_m2": -0.23, "asymmetry": 0.0, "Vzz_axis": "along c (towards a neighbouring Sr)", "isotope": "17O", "quadrupole_coupling_size_MHz": 0.143, "highest_NQR_line_MHz": 0.043}, "O2": {"Vzz_1e21_V_per_m2": 7.78, "asymmetry": 0.14, "Vzz_axis": "towards a neighbouring Ge", "isotope": "17O", "quadrupole_coupling_size_MHz": 4.82, "highest_NQR_line_MHz": 1.44}}}, "ground_state": {"method": "r²SCAN", "program": "dft", "energy_above_hull_meV_per_atom": 6, "magnetic_order": "none"}, "notes_on_the_results": {"notes": ["By Löwdin's projections, O1's p orbital along the axis of Vzz holds 1.68 electrons, and the two across it 1.67 each on average; O2's p orbital along the axis of Vzz holds 1.54 electrons, and the two across it 1.74 each on average. These counts move charge from anions to cations, so they compare only between sites with like neighbours, and to about 0.03 electron. In our tests such counts followed large changes of a gradient, but not always those of about 10%."]}, "run_times": {"this_property": ["r²SCAN single point with electric field gradients (36 atoms, 72 k-points): 13 s on 16 vCPUs (AMD EPYC).", "r²SCAN single point (36 atoms, 72 k-points): 17 s on 16 vCPUs (AMD EPYC).", "Together these used 8.0 vCPU-minutes."]}}